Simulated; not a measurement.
{"title": "SiH₂Cl* → SiHCl* + H*, at the two atoms of one dimer (Ge–SiH₂Cl and Ge–Cl) on Si(001)-2×1, with its top layer of Ge", "sort": "decomposition of an adsorbed fragment", "process": "epitaxy on Si from the vapour, or its doping, pretreatment or contamination", "equation": "SiH₂Cl* → SiHCl* + H*", "surface": "Si(001)-2×1, with its top layer of Ge: rows of dimers, eight to a cell. It is clean but for the reacting site. The site is the two atoms of one dimer (Ge and Ge), of which the first bears SiH₂Cl and the second Cl. In the equation, * marks a group on the surface.", "series": [{"series": "decomposition of an adsorbed fragment, as the top layers change (reaction: SiH₂Cl* → SiHCl* + H*; crystal: Si; face: (001)-2×1; cover of the other sites: none; site: the two atoms of one dimer; other atom's group: Cl)", "what_changes": "the top layers", "here": "with its top layer of Ge, at the two atoms of one dimer (Ge–SiH₂Cl and Ge–Cl)"}, {"series": "decomposition of an adsorbed fragment, as the reaction changes (crystal: Si; face: (001)-2×1; cover of the other sites: none; site: the two atoms of one dimer; other atom's group: Cl; top layers: with its top layer of Ge)", "what_changes": "the reaction", "here": "SiH₂Cl* → SiHCl* + H*, at the two atoms of one dimer (Ge–SiH₂Cl and Ge–Cl)"}], "method": {"slab": "The slab has 7 atomic layers, and was built at the bulk's r²SCAN+rVV10 lattice constants. Its lowest two layers are held, as is the underside's ending of H. The top's reconstruction and cover were chosen, and weren't tested against others. For this record DFT relaxed all but the 64 held atoms of the slab's 149 (Ge₁₆Si₉₇H₃₄Cl₂), in a periodic cell of 15.37 by 15.37 Å at 90° (2.36 nm²) that is 25 Å high.", "dft": "Plane-wave PAW DFT in our DFT code, with a cutoff of 510 eV (around which the plane waves fade out), the single k-point (0.25, 0.25), Gaussian smearing of 0.02 eV and a dipole correction. Structures were converged on r²SCAN+rVV10's own forces, to 0.03 eV/Å unless a doubt says otherwise, by our optimiser, in which a learned potential only chooses the next point. Each energy is then a single point with a search for lower electronic states, magnetic ones included. The values in HSE06-D3(BJ), rev-vdW-DF2 and RPBE are such single points on r²SCAN+rVV10's structures, and not those methods' own minima or saddles. RPBE has no dispersion term, so can put a state that dispersion binds, as it does a large adsorbed molecule, far too high.", "search": "Paths were searched with the potential PET-MAD (PET-MAD-S 1.6, learned from r²SCAN without spin), with D3(BJ) added. From 13 choices of reacting atoms it relaxed 112 poses with the bonds half made, tried to climb from 19 of them to saddles, and drove the bonds from 10 other starts, and found 7 paths, repeats included. The choices were of these sorts: the group's H moves to a surface Ge atom that is two bonds from its site, and its Si atom bonds to a surface Ge atom that is bonded to its site; the group's H moves to a surface Ge atom that is two bonds from its site, and its Si atom bonds to a surface Ge atom that is two bonds from its site; the group's H moves to a surface Ge atom that is two bonds from its site, and its Si atom bonds to a surface Ge atom that is three or more bonds from its site; the group's H moves to a surface Ge atom that is three or more bonds from its site, and its Si atom bonds to a surface Ge atom that is bonded to its site; the group's H moves to a surface Ge atom that is three or more bonds from its site, and its Si atom bonds to a surface Ge atom that is two bonds from its site; the group's H moves to a surface Ge atom that is three or more bonds from its site, and its Si atom bonds to a surface Ge atom that is three or more bonds from its site. 3 of the lowest paths were then tried in DFT. The record gives one that runs downhill from the gas if there is one, and otherwise the lowest, preferring those without side reactions. Each saddle has a negative curvature in DFT, and was followed down on both sides. A lower path, or another reaction altogether, may exist.", "zero_point_terms": "They are harmonic, from the vibrations of 11 atoms at and around the reacting bonds, with all the others held. Each is for r²SCAN+rVV10's own states, and needn't suit a method whose value is between others."}, "known_errors": ["This sort of step missed our check against measurements. Against a barrier that we estimated from the measured lifetime of SiH₃ on Si(001) and an assumed prefactor, with zero-point terms added and the lowest of our mechanisms, r²SCAN+rVV10 was 0.34 eV too low (36% of its size). On the same structures the error was 0.34 eV (37%) in HSE06-D3(BJ), 0.53 eV (56%) in rev-vdW-DF2, 0.40 eV (43%) in RPBE.", "In 94 random steps of this kind, a second search with two to four times the tries found a path more than 0.1 eV lower, or one with no barrier, in 6, where barriers averaged 1.0 eV. Six slower ones hadn't ended, and neither search can find a mechanism that wasn't among its routes.", "On our structures, mostly of non-metals, VASP's single points repeated 133 of r²SCAN+rVV10's barriers to 0.008 eV on average (1% of their mean size), and 159 reaction energies to 0.012 eV (1%). A finer k-mesh moved such values by under 0.01 eV on average (under 1%), and by 0.17 eV at most.", "Energies are electronic ones, extrapolated to no smearing, with no zero-point, thermal or entropy terms and no spin–orbit coupling. They hold for this slab and coverage, and the slab's size wasn't varied for this case."], "doubts": ["Some of these results are doubtful; see the notes after them."], "reacting_bonds": {"site_and_mechanism": "the group's H moves to a surface Ge atom that is two bonds from its site", "bonds_to_form": ["H149–Ge7"], "bonds_to_break": ["Si146–H149"]}, "outcome": "One saddle was found on the path.", "values": [{"quantity": "barrier", "definition": "The energy of the saddle less that of the surface before the step. The path itself starts 0.35 eV above the latter, and no barrier between those two was calculated.", "eV": null}, {"quantity": "reverse barrier", "definition": "The energy of the saddle less that of the path's end.", "eV": null}, {"quantity": "reaction energy", "definition": "The energy of the path's end less that of the surface before the step. It's negative where the step releases energy. The product is the minimum in which this path ends, and may not be the lowest.", "eV": {"r²SCAN+rVV10": 0.91, "HSE06-D3(BJ)": 0.98, "rev-vdW-DF2": 1.12, "RPBE": 1.17}, "agreement": "The slab's 3 methods with dispersion agree on the sign, and span 0.21 eV, or 23% of r²SCAN+rVV10's value. RPBE, without dispersion, has the same sign as r²SCAN+rVV10.", "zero_point_term_to_add_eV": {"r²SCAN+rVV10": -0.04}}, {"quantity": "reaction energy to the lowest product found", "definition": "The same equation's energy, to the lowest product of a separate search over sites and conformers, which was built by rule and relaxed by DFT. No path to that product was calculated. This case's series take this value. Its route or site, before it relaxed: the group's Si atom bridges to a Ge atom of the next dimer along the row, and what it loses takes that dimer's other atom. In it Ge15 is bonded to Si27, Si146, Si31 and Ge16; Ge16 is bonded to H148, Si28, Si32 and Ge15; Si146 is bonded to H149, Cl147, Ge11 and Ge15; H148 is bonded to Ge16.", "eV": {"r²SCAN+rVV10": -0.31, "HSE06-D3(BJ)": -0.26, "rev-vdW-DF2": -0.12, "RPBE": -0.14}, "agreement": "The slab's 3 methods with dispersion agree on the sign, and span 0.19 eV, or 61% of r²SCAN+rVV10's value. RPBE, without dispersion, has the same sign as r²SCAN+rVV10."}], "notes": ["The search met a form of the surface 0.03 eV below the one that it began from, and energies count from the lower. A state that doesn't share that form may be too high by about as much.", "No rate is given, since the barrier or the vibrations that were calculated don't support one.", "HSE06-D3(BJ)'s values are less sure, since the program warned of the path's end (dispersion reference change)."], "states": {"about": "All of these are r²SCAN+rVV10's, unless a key names another method. An atom's number is its place in the cell, and a bonded neighbour is any atom within about 1.3 times the sum of the covalent radii, which at a saddle can be a mere contact. Energies count from the surface before the step, with any arriving gas far away. An imaginary wavenumber is from DFT's curvature along a direction that the optimiser's model gave, so its size is a lower limit. Stiff vibrations are the harmonic ones above 1300 cm⁻¹, of the atoms around the reacting bonds alone. Bader's charges are left out where their basins were doubtful, and on a slab with covalent bonds between like atoms, where their signs can mislead. Löwdin's are on another scale, and are too positive by the electrons that their orbitals miss, as their mean shows. Atoms' moments are Hirshfeld's. A slab's gap and edges are those of the whole thin slab at its k-points, surface states and underside included, so they aren't the material's own. Those points omit Γ, so they can overstate even the slab's gap, and serve only to compare states. The dipole is the whole cell's, and is positive where its positive end is on top.", "in_order": [{"state": "the surface before the step", "is": "a minimum", "energy_eV": 0.0, "lengths_Å": {"H149–Ge7": 6.09, "Si146–H149": 1.48}, "stiff_vibrations_per_cm": [2214, 2234], "bonded_neighbours_Å": {"Ge7": "Si19 2.36, Si23 2.37, Ge8 2.51", "Ge8": "Si24 2.46, Si20 2.46, Ge7 2.51", "Si146": "H149 1.48, H148 1.48, Cl147 2.08, Ge11 2.36", "H149": "Si146 1.48"}, "loewdin_charges_e": {"Ge7": 0.18, "Ge8": -0.13, "Si146": 0.68, "H149": -0.06, "mean of all atoms": 0.04}, "gap_eV": {"r²SCAN+rVV10": 0.92, "HSE06-D3(BJ)": 1.34}, "band_edges_from_the_vacuum_eV": {"r²SCAN+rVV10": {"highest_filled": -5.45, "lowest_empty": -4.53}, "HSE06-D3(BJ)": {"highest_filled": -5.62, "lowest_empty": -4.28}}, "dipole_e_Å": -0.2}, {"state": "the path's start", "is": "a minimum", "energy_eV": 0.35, "lengths_Å": {"H149–Ge7": 5.11, "Si146–H149": 1.48}}, {"state": "the saddle", "is": "a saddle", "energy_eV": 1.33, "lengths_Å": {"H149–Ge7": 1.64, "Si146–H149": 2.1}, "angles_deg": {"Si146–H149–Ge7": 130}, "imaginary_wavenumber_per_cm": 596, "stiff_vibrations_per_cm": [1356, 2121], "bonded_neighbours_Å": {"Ge7": "H149 1.64, Si23 2.38, Si19 2.41, Ge8 2.51", "Ge8": "Si24 2.38, Si20 2.39, Ge7 2.51", "Si146": "H148 1.50, Cl147 2.06, Ge11 2.37", "H149": "Ge7 1.64"}, "loewdin_charges_e": {"Ge7": 0.04, "Ge8": 0.01, "Si146": 0.54, "H149": -0.03, "mean of all atoms": 0.04}, "moments_muB": {"cell": 2.0, "Ge8": 0.54, "Si146": 0.42, "Ge7": 0.19}, "gap_eV": {"r²SCAN+rVV10": 0.47, "HSE06-D3(BJ)": 0.82}, "dipole_e_Å": -0.34}, {"state": "the path's end", "is": "a minimum", "energy_eV": 0.91, "lengths_Å": {"H149–Ge7": 1.54, "Si146–H149": 4.56}, "stiff_vibrations_per_cm": [2064, 2116], "bonded_neighbours_Å": {"Ge7": "H149 1.54, Si23 2.38, Si19 2.39, Ge8 2.51", "Ge8": "Si20 2.39, Si24 2.39, Ge7 2.51", "Si146": "H148 1.50, Cl147 2.11, Ge11 2.37", "H149": "Ge7 1.54"}, "loewdin_charges_e": {"Ge7": 0.06, "Ge8": 0.01, "Si146": 0.49, "H149": -0.01, "mean of all atoms": 0.04}, "moments_muB": {"cell": 0.0, "Si146": 0.65, "Ge8": -0.54}, "gap_eV": {"r²SCAN+rVV10": 0.86, "HSE06-D3(BJ)": 1.21}, "dipole_e_Å": -0.17}]}, "structures": {"about": "Positions in Å of the reacting groups and the atoms that hold them, with the vacuum along +z. The slab is periodic in its plane, so two bonded atoms may be printed a cell apart. The minima and saddles are r²SCAN+rVV10's.", "the path's start": "Ge7 8.31 3.81 14.98; Ge8 10.77 3.84 14.99; Ge11 8.36 7.74 15.00; Si19 7.77 1.80 13.82; Si20 11.46 1.93 13.76; Si23 7.76 5.78 13.77; Si24 11.45 5.76 13.75; Si146 7.40 8.28 17.10; Cl147 7.51 10.36 17.31; H148 5.95 7.95 17.12; H149 8.08 7.71 18.28", "the saddle": "Ge7 8.30 3.89 14.99; Ge8 10.81 3.87 15.04; Ge11 8.38 7.61 15.03; Si19 7.75 1.84 13.86; Si20 11.46 1.96 13.77; Si23 7.81 5.77 13.61; Si24 11.47 5.74 13.71; Si146 7.37 6.56 16.90; Cl147 7.43 7.52 18.72; H148 5.93 6.33 16.57; H149 7.84 4.57 16.42", "the path's end": "Ge7 8.29 3.82 15.03; Ge8 10.80 3.84 15.05; Ge11 8.37 7.73 14.97; Si19 7.77 1.83 13.81; Si20 11.45 1.95 13.75; Si23 7.75 5.76 13.76; Si24 11.45 5.74 13.76; Si146 7.26 8.36 16.98; Cl147 7.50 10.44 17.23; H148 5.78 8.18 16.86; H149 7.76 3.85 16.47"}, "notes_on_the_results": {"doubts": ["The total spin changes between the surface before the step and the path's start. The crossing between the spin states wasn't calculated, and may lie higher or slow the step.", "The total spin changes between the saddle and the path's end. The crossing between the spin states wasn't calculated, and may lie higher or slow the step.", "The single point of the path's start has a force of 0.36 eV/Å, where the run that made its structure had 0.03.", "The program warned of the electronic state or energy of the path's start (changed order).", "The program warned of the electronic state or energy of the saddle (uncompensated moments)."]}, "run_times": ["relaxations with the learned potential PET-MAD and D3(BJ) (149 atoms): 85 s on 8 vCPUs (AMD EPYC).", "r²SCAN+rVV10 relaxation in our DFT code, with the learned potential PET-MAD choosing the steps, 14 runs (149 atoms): 76 to 471 s each on 16 vCPUs (AMD EPYC, Intel Xeon).", "r²SCAN+rVV10 single point in our DFT code, with a search for lower electronic states, 19 runs (149 atoms): 93 to 912 s each on 16 vCPUs (AMD EPYC, Intel Xeon).", "search for the step's paths with the learned potential PET-MAD and D3(BJ) (149 atoms): 4,519 s on 16 vCPUs (AMD EPYC).", "r²SCAN+rVV10 search for saddles and their ends in our DFT code, with the learned potential PET-MAD choosing the steps (149 atoms): 46,843 s on 16 vCPUs (Intel Xeon).", "rev-vdW-DF2 single point in our DFT code, with a search for lower electronic states, 3 runs (149 atoms): 99 to 729 s each on 16 vCPUs (AMD EPYC, Intel Xeon).", "RPBE single point in our DFT code, with a search for lower electronic states, 3 runs (149 atoms): 71 to 216 s each on 16 vCPUs (AMD EPYC, Intel Xeon).", "HSE06-D3(BJ) single point in our DFT code, with a search for lower electronic states, 3 runs (149 atoms): 23 to 26 s each on one H100.", "rev-vdW-DF2 single points on 3 structures in our DFT code, with a search for lower electronic states (149 atoms): 590 s on 16 vCPUs (Intel Xeon).", "RPBE single points on 3 structures in our DFT code, with a search for lower electronic states (149 atoms): 466 s on 16 vCPUs (AMD EPYC).", "HSE06-D3(BJ) single points on 3 structures in our DFT code, with a search for lower electronic states (149 atoms): 96 s on one H100.", "r²SCAN+rVV10 force constants by finite differences in our DFT code, 5 runs (149 atoms): 797 to 8,260 s each on 16 vCPUs (AMD EPYC, Intel Xeon).", "search for the lowest product with the learned potential PET-MAD and D3(BJ) (149 atoms): 452 s on 16 vCPUs (Intel Xeon)."]}